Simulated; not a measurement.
{"molecule": "ZrCpF2", "what": "How (cyclopentadienyl)difluorozirconium ionises, takes up an electron and breaks into ions, in the gas", "formula": "C5H5F2Zr", "ligands": {"Cp": "cyclopentadienyl"}, "about": "Each species is calculated as one molecule in vacuum, in its lowest form found. Molecules are chosen to fill series, and some have never been made.", "series": ["The ions of MCpF2, in the gas", "The ions of ZrF2X, in the gas", "The ions of ZrCpX2, in the gas", "The ions of ZrCpFₙ, in the gas", "Ions by the loss of Cp from MCpF2, in the gas", "Ions by the loss of X from ZrF2X, in the gas", "Ions by the loss of Cp from ZrCpX2, in the gas", "Ions by the loss of Cp from ZrCpFₙ, in the gas", "Ions by the loss of F from MCpF2, in the gas", "Ions by the loss of F from ZrF2X, in the gas", "Ions by the loss of X from ZrCpX2, in the gas", "Ions by the loss of F from ZrCpFₙ, in the gas"], "method": {"program": "PySCF 2.15.1, with density fitting. Our own code converges most of its orbitals, by direct minimisation, moves the atoms, and does some of its sums in a faster order.", "structures": "Relaxed in ωB97X-D3(BJ) and def2-TZVP (def2-SVP on C and H past 12 atoms), with core potentials beyond Kr, and with diffuse s and p functions for an anion. Differences of its forces gave the harmonic vibrations. Hirshfeld's charges and spins rest on spherical, spin-restricted Hartree–Fock atoms in their ground configurations, with fractional fillings.", "search": "A neutral's shapes, conformers and spins were searched with the learned potential OrbMol-v2, and then with DFT. Each ion was relaxed in its likely spins, first in def2-SVP, from the neutral's structure, from forms that the potential proposed and, with up to 8 atoms, from stretched and bent ones. It's the lowest form that any start reached, even if its bonds changed. Other isomers weren't searched for, and may lie lower.", "energies": "Differences of single points on those structures, with all electrons and scalar relativity (X2C), in x2c-TZVPPall with diffuse s, p and d functions (on H, x2c-TZVPall with a diffuse s). Each electronic state is the lowest found in ωB97X-D3(BJ), and the other methods start from it. Open shells are unrestricted, and so is a singlet where that was found to lower it. The main method is ωB97M-V, whose VV10 term is added after convergence, and B2GP-PLYP is a double hybrid. Each species has the spin that is lowest in ωB97M-V, unless all three other functionals put another lower. PBE0, and r²SCAN more so, tend to spread a hole or an extra electron too widely, which makes such ions too stable. An anion counts only if it holds its electron, in ωB97M-V and at its own structure, since the energy of one that doesn't depends on the basis.", "CCSD(T)": "On BHandHLYP's determinant of the same state, in x2c-QZVPPall with diffuse s to f functions (on H, x2c-TZVPPall with diffuse s and p). The empty orbitals are cut to the natural ones with fillings over about 10⁻⁴, and MP2 adds the rest. The valence is correlated, with the outer core of groups 1 to 12 and the filled d shell of groups 13 and 14. It isn't extrapolated to a complete basis.", "shared_terms": "Every method's value includes the same spin–orbit shift, from two-component X2C with Boettger's screening, in a split-valence basis, with 30% exact and 70% non-collinear Slater exchange, whose spin part is scaled where a transition metal's spin would otherwise change. In tests that scaling itself lowered a state by up to 0.14 eV (2% of an ionisation energy), and which states had it isn't recorded. The shift can also miss much of a degenerate level's lowering, which matters most in small radicals of heavy metals. Adiabatic values and thresholds are for 0 K, with the same unscaled zero-point energies. Vertical ones have none. An affinity is positive where the anion lies below the neutral.", "neutrals_whose_search_was_refined_in_PBE0-D3(BJ)_in_dft": ["ZrCpF2", "ZrF2", "Cp"]}, "checks_against_measurements": ["On 24 measured vertical ionisation energies of transition metals' compounds (d⁰ and d¹⁰ halides and oxides, metallocenes and two carbonyls), ωB97M-V is off by a mean of 0.22 eV (2.3%), which passes the limit of 5% that was set beforehand, as do its trends. It had no case like this one, so this counts as unchecked.", "On 23 measured adiabatic ionisation energies of transition metals' compounds (small oxides, carbonyls, Cp compounds and three monofluorides), ωB97M-V is off by a mean of 0.22 eV (2.9%), which passes the limit of 5% that was set beforehand, as do its trends. It had no case like this one, so this counts as unchecked.", "On 36 measured adiabatic electron affinities of transition metals' compounds (mostly oxides and carbonyls, with only two halides), ωB97M-V is off by a mean of 0.20 eV (9.8%), which passes the limit of 12% that was set beforehand, as do its trends. It had no case like this one, so this counts as unchecked.", "On 14 measured vertical detachment energies (two thirds of them of metal halides' closed-shell anions), ωB97M-V is off by a mean of 0.13 eV (2.7%), but that is too few to judge. It gave no value for 1 more. Its mean signed error is -2.0%, and its largest is 0.22 eV. Its differences between related molecules are 17% off, and 5 of the 5 that are clearly not zero have the right sign. The other methods' mean errors are PBE0-D3(BJ) 11.1% on 14, r²SCAN-D4 15.0% on 14, B2GP-PLYP-D3(BJ) 5.4% on 14, CCSD(T) 1.2% on 14.", "On 16 measured thresholds of dissociative ionisation (of halomethanes, three hydrides and three carbonyls), ωB97M-V is off by a mean of 0.25 eV (2.1%), which passes the limit of 3% that was set beforehand, as do its trends. It had no case like this one, so this counts as unchecked.", "Vertical affinities and the other thresholds have no check of their own."], "check_of_the_search": "120 of these molecules, of up to 25 atoms, were drawn at random and calculated again from other starts, with twice the search. Of 63 main-group ones, 59 kept their ionisation energies and adiabatic affinity within 0.05 eV (about 0.5% of an ionisation energy), and in 1 a value changed by over 0.2 eV or only one search found the ion. Of 57 with a transition metal, 54 kept their ionisation energies and adiabatic affinity within 0.05 eV (about 0.5% of an ionisation energy), and in none a value changed by over 0.2 eV or only one search found the ion.", "check_in_a_second_code": "Psi4 1.11 repeated ωB97M-V's single points for 56 small molecules drawn at random, from its own first guess and with no search for the electronic state. Of 99 adiabatic ionisation energies and affinities, 88 agree within 0.02 eV (about 0.2% of an ionisation energy, or 1% of an affinity), and 9 differ by over 0.1 eV. In 8 of those Psi4's total energies are the higher, as they would be if it stopped in a higher state. The median difference is 0.3 meV. ", "doubts": ["Some of these results are doubtful; see the notes after them."], "ionisation": {"vertical_ionisation_energy": {"eV": {"ωB97M-V": 6.84, "PBE0-D3(BJ)": 6.88, "r²SCAN-D4": 6.87, "B2GP-PLYP-D3(BJ)": 6.84, "CCSD(T)": 6.9}, "agreement": "They agree on its sign, and span 0.06 eV (1% of ωB97M-V's).", "of_which_eV": {"spin–orbit": 0.0}}, "adiabatic_ionisation_energy": {"eV": {"ωB97M-V": 6.76, "PBE0-D3(BJ)": 6.77, "r²SCAN-D4": 6.79, "B2GP-PLYP-D3(BJ)": 6.78, "CCSD(T)": 6.82}, "agreement": "They agree on its sign, and span 0.06 eV (1% of ωB97M-V's).", "of_which_eV": {"zero-point": 0.02, "spin–orbit": 0.0}}, "the_ion's_relaxation_from_the_neutral's_structure_in_ωB97M-V_eV": -0.1, "the_orbital_that_is_emptied_in_ωB97M-V": {"percent_on": {"Zr 4d": 71, "Zr 5s": 20}, "rms_radius_Å": 1.6, "without_that_electron_it_is_a": "singlet"}}, "attachment": {"vertical_electron_affinity": {"eV": {"ωB97M-V": 0.32, "PBE0-D3(BJ)": 0.28, "r²SCAN-D4": 0.26, "B2GP-PLYP-D3(BJ)": 0.39, "CCSD(T)": 0.47}, "agreement": "They agree on its sign, and span 0.21 eV (66% of ωB97M-V's).", "of_which_eV": {"spin–orbit": 0.0}}, "adiabatic_electron_affinity": {"eV": {"ωB97M-V": 0.43, "PBE0-D3(BJ)": 0.37, "r²SCAN-D4": 0.37, "B2GP-PLYP-D3(BJ)": 0.49, "CCSD(T)": 0.56}, "agreement": "They agree on its sign, and span 0.19 eV (44% of ωB97M-V's).", "of_which_eV": {"zero-point": 0.06, "spin–orbit": 0.0}}, "anion's_vertical_detachment_energy": {"eV": {"ωB97M-V": 0.49, "PBE0-D3(BJ)": 0.43, "r²SCAN-D4": 0.41, "B2GP-PLYP-D3(BJ)": 0.54, "CCSD(T)": 0.61}, "agreement": "They agree on its sign, and span 0.20 eV (41% of ωB97M-V's).", "of_which_eV": {"spin–orbit": 0.0}}, "the_ion's_relaxation_from_the_neutral's_structure_in_ωB97M-V_eV": -0.06, "the_extra_electron's_orbital_in_the_relaxed_anion_in_ωB97M-V": {"percent_on": {"Zr 4d": 60, "Zr 5s": 28, "C 2p": 9}, "rms_radius_Å": 2.1, "without_that_electron_it_is_a": "doublet"}}, "breaking": {"a_threshold_is": "The least energy that an electron has to bring, for two parts at rest in their lowest forms. An ion can appear later than that, since no barrier or rate of breaking is calculated, and attachment happens only at the molecule's resonances, which aren't calculated either. A negative threshold means that the step gives out energy. To break a bond into neutrals or an ion pair, an electron usually has to excite the molecule first, which can take several eV more than the energy given. Only the breaks that are listed were calculated, and another, such as one within a ligand or the loss of H2 or HX, may need less.", "breaks": [{"parts": [{"species": "ZrF2", "name": "zirconium difluoride", "spins": {"ZrF2": "triplet"}, "notes": ["Its ions weren't calculated here."]}, {"species": "Cp", "name": "cyclopentadienyl radical", "spins": {"Cp": "doublet", "Cp⁺": "triplet", "Cp⁻": "singlet"}, "in_ωB97M-V_eV": {"adiabatic ionisation energy": 8.32, "adiabatic electron affinity": 1.78}}], "thresholds": [{"bond dissociation energy at 0 K": "ZrCpF2 → ZrF2 + Cp", "eV": {"ωB97M-V": 4.69, "PBE0-D3(BJ)": 4.58, "r²SCAN-D4": 4.47, "B2GP-PLYP-D3(BJ)": 4.8, "CCSD(T)": 4.77}, "agreement": "They agree on its sign, and span 0.33 eV (7% of ωB97M-V's).", "of_which_eV": {"zero-point": -0.18, "spin–orbit": -0.01}}, {"dissociative ionisation": "e⁻ + ZrCpF2 → ZrF2 + Cp⁺ + 2 e⁻", "eV": {"ωB97M-V": 13.01, "PBE0-D3(BJ)": 12.82, "r²SCAN-D4": 12.66, "B2GP-PLYP-D3(BJ)": 12.99, "CCSD(T)": 13.16}, "agreement": "They agree on its sign, and span 0.50 eV (4% of ωB97M-V's).", "of_which_eV": {"zero-point": -0.1, "spin–orbit": -0.01}, "dissociation_energy_of_ZrCpF2⁺_into_these_in_ωB97M-V_eV": 6.25}, {"dissociative attachment": "e⁻ + ZrCpF2 → ZrF2 + Cp⁻", "eV": {"ωB97M-V": 2.91, "PBE0-D3(BJ)": 2.85, "r²SCAN-D4": 2.78, "B2GP-PLYP-D3(BJ)": 2.97, "CCSD(T)": 2.95}, "agreement": "They agree on its sign, and span 0.19 eV (7% of ωB97M-V's).", "of_which_eV": {"zero-point": -0.18, "spin–orbit": -0.01}, "dissociation_energy_of_ZrCpF2⁻_into_these_in_ωB97M-V_eV": 3.34}]}, {"parts": [{"species": "ZrCpF", "name": "(cyclopentadienyl)fluorozirconium", "spins": {"ZrCpF": "triplet", "ZrCpF⁺": "doublet", "ZrCpF⁻": "quartet"}, "in_ωB97M-V_eV": {"adiabatic ionisation energy": 5.94, "adiabatic electron affinity": 0.48}}, {"species": "F", "name": "fluorine atom", "spins": {"F": "doublet", "F⁺": "triplet", "F⁻": "singlet"}, "in_ωB97M-V_eV": {"adiabatic ionisation energy": 17.43, "adiabatic electron affinity": 3.34}}], "thresholds": [{"bond dissociation energy at 0 K": "ZrCpF2 → ZrCpF + F", "eV": {"ωB97M-V": 6.75, "PBE0-D3(BJ)": 6.52, "r²SCAN-D4": 6.66, "B2GP-PLYP-D3(BJ)": 6.68, "CCSD(T)": 6.73}, "agreement": "They agree on its sign, and span 0.23 eV (3% of ωB97M-V's).", "of_which_eV": {"zero-point": -0.08, "spin–orbit": -0.01}}, {"dissociative ionisation": "e⁻ + ZrCpF2 → ZrCpF⁺ + F + 2 e⁻", "eV": {"ωB97M-V": 12.69, "PBE0-D3(BJ)": 12.59, "r²SCAN-D4": 12.85, "B2GP-PLYP-D3(BJ)": 12.77, "CCSD(T)": 12.88}, "agreement": "They agree on its sign, and span 0.29 eV (2% of ωB97M-V's).", "of_which_eV": {"zero-point": -0.07, "spin–orbit": -0.01}, "dissociation_energy_of_ZrCpF2⁺_into_these_in_ωB97M-V_eV": 5.93}, {"dissociative ionisation": "e⁻ + ZrCpF2 → ZrCpF + F⁺ + 2 e⁻", "eV": {"ωB97M-V": 24.18, "PBE0-D3(BJ)": 23.95, "r²SCAN-D4": 24.18, "B2GP-PLYP-D3(BJ)": 24.05, "CCSD(T)": 24.05}, "agreement": "They agree on its sign, and span 0.23 eV (1% of ωB97M-V's).", "of_which_eV": {"zero-point": -0.08, "spin–orbit": -0.01}, "dissociation_energy_of_ZrCpF2⁺_into_these_in_ωB97M-V_eV": 17.42}, {"dissociative attachment": "e⁻ + ZrCpF2 → ZrCpF⁻ + F", "eV": {"ωB97M-V": 6.27, "PBE0-D3(BJ)": 5.89, "r²SCAN-D4": 5.99, "B2GP-PLYP-D3(BJ)": 6.2, "CCSD(T)": 6.16}, "agreement": "They agree on its sign, and span 0.38 eV (6% of ωB97M-V's).", "of_which_eV": {"zero-point": -0.12, "spin–orbit": 0.0}, "dissociation_energy_of_ZrCpF2⁻_into_these_in_ωB97M-V_eV": 6.71}, {"dissociative attachment": "e⁻ + ZrCpF2 → ZrCpF + F⁻", "eV": {"ωB97M-V": 3.42, "PBE0-D3(BJ)": 3.3, "r²SCAN-D4": 3.37, "B2GP-PLYP-D3(BJ)": 3.33, "CCSD(T)": 3.39}, "agreement": "They agree on its sign, and span 0.12 eV (4% of ωB97M-V's).", "of_which_eV": {"zero-point": -0.08, "spin–orbit": 0.0}, "dissociation_energy_of_ZrCpF2⁻_into_these_in_ωB97M-V_eV": 3.85}, {"ion pair": "e⁻ + ZrCpF2 → ZrCpF⁺ + F⁻ + e⁻", "eV": {"ωB97M-V": 9.35, "PBE0-D3(BJ)": 9.38, "r²SCAN-D4": 9.56, "B2GP-PLYP-D3(BJ)": 9.41, "CCSD(T)": 9.53}, "agreement": "They agree on its sign, and span 0.21 eV (2% of ωB97M-V's).", "of_which_eV": {"zero-point": -0.07, "spin–orbit": 0.0}}]}], "notes": ["Some or all of the channels that give an ion of ZrF2 are missing here, and they may need much less than those given."]}, "structures": [{"species": "ZrCpF2", "spin": "doublet", "⟨S²⟩_in_ωB97M-V": 0.75, "in_ωB97X-D3(BJ)": {"parts": [{"part": "Zr", "count": 1, "Hirshfeld_charge_e": 0.61, "Hirshfeld_spin": 0.88}, {"part": "Cp", "count": 1, "distances_Å": {"Zr–C": [2.46, 2.491, 2.492, 2.506, 2.507]}, "Hirshfeld_charge_e": 0.0, "Hirshfeld_spin": 0.11}, {"part": "F", "count": 2, "distances_Å": {"Zr–F": 1.936}, "Hirshfeld_charge_e": -0.3, "Hirshfeld_spin": 0.01}], "angles_degrees": {"Cp–Zr–F": [121], "F–Zr–F": [117]}, "zero_point_energy_eV": 2.405, "atoms_Å": "Zr 0.000 0.000 0.000; C -2.251 0.783 0.775; C -2.442 -0.519 0.229; C -2.161 -0.459 -1.154; C -1.767 0.874 -1.472; C -1.853 1.642 -0.274; H -2.393 1.065 1.819; H -2.753 -1.405 0.784; H -2.193 -1.298 -1.850; H -1.521 1.253 -2.464; H -1.609 2.700 -0.175; F 0.740 -1.733 -0.443; F 1.192 1.301 0.795"}}, {"species": "ZrCpF2⁺", "spin": "singlet", "spins_relaxed": ["singlet", "triplet"], "starts_relaxed": {"by the learned potential": 26, "by DFT": 3}, "in_ωB97X-D3(BJ)": {"parts": [{"part": "Zr", "count": 1, "Hirshfeld_charge_e": 1.1}, {"part": "Cp", "count": 1, "distances_Å": {"Zr–C": [2.426, 2.433, 2.446, 2.467, 2.47]}, "Hirshfeld_charge_e": 0.35}, {"part": "F", "count": 2, "distances_Å": {"Zr–F": 1.879}, "Hirshfeld_charge_e": -0.22}], "angles_degrees": {"Cp–Zr–F": [119], "F–Zr–F": [116]}, "zero_point_energy_eV": 2.429, "atoms_Å": "Zr 0.000 0.000 0.000; C -0.279 2.003 -1.376; C 0.902 2.216 -0.605; C 1.844 1.233 -0.981; C 1.266 0.439 -2.030; C -0.031 0.931 -2.288; H -1.192 2.602 -1.326; H 1.036 2.967 0.175; H 2.845 1.110 -0.561; H 1.750 -0.394 -2.545; H -0.734 0.534 -3.023; F 0.592 0.146 1.777; F -0.577 -1.702 -0.546"}}, {"species": "ZrCpF2⁻", "spin": "singlet", "spins_relaxed": ["singlet", "triplet"], "electronic_energies_of_other_low_spins_over_this_one_eV": {"triplet": {"ωB97M-V": 0.3, "PBE0-D3(BJ)": 0.11, "r²SCAN-D4": 0.07, "B2GP-PLYP-D3(BJ)": 0.34}}, "starts_relaxed": {"by the learned potential": 44, "by DFT": 5}, "in_ωB97X-D3(BJ)": {"parts": [{"part": "Zr", "count": 1, "Hirshfeld_charge_e": 0.17}, {"part": "Cp", "count": 1, "distances_Å": {"Zr–C": [2.411, 2.468, 2.471, 2.588, 2.589]}, "Hirshfeld_charge_e": -0.47}, {"part": "F", "count": 2, "distances_Å": {"Zr–F": 1.977}, "Hirshfeld_charge_e": -0.35}], "angles_degrees": {"Cp–Zr–F": [116, 128], "F–Zr–F": [115]}, "zero_point_energy_eV": 2.347, "atoms_Å": "Zr 0.000 0.000 0.000; C -2.268 0.955 0.805; C -2.414 -0.392 0.357; C -2.137 -0.378 -1.050; C -1.761 0.949 -1.445; C -1.877 1.759 -0.277; H -2.360 1.288 1.841; H -2.796 -1.224 0.945; H -2.143 -1.254 -1.703; H -1.570 1.305 -2.456; H -1.614 2.817 -0.216; F 0.984 -1.531 -0.772; F 1.050 1.164 1.217"}}], "notes_on_the_results": {"doubts": ["The singlet of ZrF2 lies too close to its triplet to be sure of its spin.", "The methods disagree on the spin of ZrCpF⁻: the doublet is lower in ωB97M-V, by up to 0.08 eV. The relaxed ZrCpF⁻ is taken as the quartet in every method."]}, "run_times": ["ωB97X-D3(BJ) relaxations of a neutral species, with its vibrations, and its single points in four functionals and with spin–orbit coupling, and its ions at that structure, its Hartree–Fock orbitals and its dipole in small fields, in PySCF, 2 runs (12 to 13 atoms): 1,057 to 2,549 s each on 8 vCPUs (AMD EPYC).", "CCSD(T) in a quadruple-zeta basis, in PySCF, 6 runs (13 atoms): 1,538 to 6,240 s each on 32 vCPUs (AMD EPYC, Intel Xeon).", "search over the ions' shapes, conformers and spins, with the learned potential OrbMol-v2, 3 runs (10 to 13 atoms): 28 to 92 s each on 4 vCPUs (AMD EPYC).", "ωB97X-D3(BJ) relaxations of a cation, with its vibrations, and its single points in four functionals and with spin–orbit coupling, in PySCF, 2 runs (12 to 13 atoms): 1,118 to 1,178 s each on 8 vCPUs (AMD EPYC, Intel Xeon).", "ωB97X-D3(BJ) relaxations of an anion, with its vibrations, and its single points in four functionals and with spin–orbit coupling, in PySCF, 2 runs (12 to 13 atoms): 1,213 to 1,820 s each on 8 vCPUs (AMD EPYC).", "ωB97X-D3(BJ) relaxations of a neutral species, with its vibrations, and its single points in four functionals and with spin–orbit coupling, in PySCF (3 atoms): 160 s on 4 vCPUs (AMD EPYC).", "CCSD(T) in a quadruple-zeta basis, in PySCF, 4 runs (3 to 10 atoms): 51 to 487 s each on 8 vCPUs (AMD EPYC, Intel Xeon).", "ωB97X-D3(BJ) relaxations of a neutral species, with its vibrations, and its single points in four functionals and with spin–orbit coupling, and its ions at that structure, its Hartree–Fock orbitals and its dipole in small fields, in PySCF, 2 runs (1 to 10 atoms): 14 to 519 s each on 4 vCPUs (AMD EPYC).", "ωB97X-D3(BJ) relaxations of a cation, with its vibrations, and its single points in four functionals and with spin–orbit coupling, in PySCF, 2 runs (1 to 10 atoms): 10 to 537 s each on 4 vCPUs (AMD EPYC).", "ωB97X-D3(BJ) relaxations of an anion, with its vibrations, and its single points in four functionals and with spin–orbit coupling, in PySCF, 2 runs (1 to 10 atoms): 13 to 441 s each on 4 vCPUs (AMD EPYC).", "search over shapes, conformers and spins, with the learned potential OrbMol-v2 (12 atoms): 45 s on 4 vCPUs (AMD EPYC).", "CCSD(T) in a quadruple-zeta basis, in PySCF, 6 runs (12 atoms): 3,308 to 5,414 s each on 16 vCPUs (AMD EPYC, Intel Xeon).", "CCSD(T) in a quadruple-zeta basis, in PySCF, 3 runs (1 atoms): 7 to 8 s each on 4 vCPUs (AMD EPYC)."]}